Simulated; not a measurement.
{"reaction": "ZnCl(StBu) → ZnCl + StBu", "what": "Loss of StBu from (tert-butanethiolato)chlorozinc as a radical, in the gas", "ligands": {"StBu": "tert-butanethiolato"}, "about": "Each species is calculated as one uncharged molecule in vacuum, in its lowest form found, whatever its form in a real solid, liquid or vapour. Molecules are chosen to fill series, and some have never been made.", "series": ["Loss of X from ZnClX as a radical, in the gas"], "method": {"program": "The DFT code, in Gaussian basis sets, with all electrons and scalar relativity (X2C).", "structures": "Shapes, conformers and spins were searched with the learned potential OrbMol-v2. The lowest few of each spin were then relaxed in PBE0-D3(BJ), which also gave the harmonic vibrations. That used x2c-TZVPPall on C and H, and the energies' basis on other atoms.", "energies": "Single points on those structures, each with a search for lower electronic states, in x2c-TZVPPall (quadruple zeta from K on) with added diffuse functions, and with no counterpoise correction. Open shells are unrestricted, and so is a singlet where that lowers it. Each species has the spin that is lowest in ωB97M-V, which is the main method. ωB97M(2) is a double hybrid.", "CCSD(T)": "On restricted Hartree–Fock orbitals, in x2c-TZVPPall, plus MP2's change on going to x2c-QZVPPall with added diffuse functions. Hf to Hg instead have cc-pwCVTZ-PP and cc-pwCVQZ-PP, with core potentials. The valence is correlated, with any shells just under it, and the rest is frozen. It isn't extrapolated to a complete basis.", "thermal_terms": "An ideal gas at 1 bar, of rigid rotors with PBE0-D3(BJ)'s unscaled harmonic vibrations. The entropy of modes under about 100 cm⁻¹ is damped by Grimme's formula. Only one conformer counts, so entropies and free energies of floppy molecules are rough. All the methods share these terms, and the spin–orbit shift.", "charges_and_bond_orders": "Intrinsic charges and spin populations come from the DFT code's own form of intrinsic atomic orbitals, and bond orders are Wiberg–Mayer indices in similar orbitals.", "spin_orbit_coupling": "Only degenerate radicals' first-order lowering is counted, from their PBE0 orbitals, or for a free atom from the DFT code's built-in PBE atom."}, "check_against_measurements": "This reaction counts as unchecked, as the check had too few cases like it. On 36 measured main-group bond enthalpies (nearly all to H, halogens or alkyls, and none of them to Ga or In), ωB97M-V is off by a mean of 10 kJ/mol (3.1%), and passes the marks that were set beforehand.", "check_of_the_search": "Of 139 random reactions that were searched again, with 2.5 times the effort and other random starts, 0 of 263 species and 2 of 32 saddles came out over 4 kJ/mol lower. The largest fall in a barrier was 41 kJ/mol (13%). The reaction enthalpies moved by a mean of 0.1 kJ/mol (0.04%). That leaves out 1 whose repeat hadn't ended.", "products_less_reactants": {"enthalpy_at_298_K_kJ_per_mol": {"ωB97M-V": 330.2, "PBE0-D3(BJ)": 321.5, "r²SCAN-D4": 322.5, "ωB97M(2)": 334.2, "CCSD(T)": 343.6}, "agreement": "The 5 values agree on its sign. They span 22 kJ/mol, or 7% of ωB97M-V's.", "its_parts_kJ_per_mol": {"ωB97M-V electronic energy": 337.8, "spin–orbit shift": -2.2, "PBE0-D3(BJ) zero-point energy": -6.5, "heating to 298 K": 1.1}, "PBE0-D3(BJ)_entropy_at_298_K_J_per_mol_K": 159, "ωB97M-V_Gibbs_energy_at_1_bar_kJ_per_mol": {"298 K": 283, "500 K": 248, "700 K": 214}, "D3(BJ)_dispersion's_part_of_PBE0's_value_kJ_per_mol": 10.8}, "the_broken_bond_in_PBE0-D3(BJ)": {"ligand": "StBu", "distances_Å": {"Zn–S": 2.132}, "bond_order": 0.64, "relaxed_force_constant_N_per_m": 226, "ligand's_intrinsic_charge_e": -0.55, "ligand's_Bader_charge_e": -0.37, "electronic_energy_to_part_the_unrelaxed_fragments_kJ_per_mol": 332, "their_relaxation_afterwards_kJ_per_mol": {"the rest": -2, "the ligand": -2}}, "ceilings_on_the_rate": {"method": "A rough ceiling, as no path was searched: the equilibrium constant, times the rate at which the two products would rejoin if every collision of hard spheres 5 Å across did so, and at most kT/h. A barrier to rejoining, a change of spin or the need to line up makes the real rate lower, perhaps by powers of ten. It's the forward rate alone, in the high-pressure limit, so a small molecule at a reactor's pressure can be far slower, and a surface far faster. The rates aren't checked against measurements, and an error of 10 kJ/mol changes one 8-fold at 300 °C. The methods share their entropies, whose error can be tenfold too, and isn't in the spread.", "200 °C": {"log10_of_the_rate_per_s": {"ωB97M-V": -18.2, "PBE0-D3(BJ)": -17.2, "r²SCAN-D4": -17.3, "ωB97M(2)": -18.6, "CCSD(T)": -19.7}, "spread_across_methods_in_powers_of_ten": 2.4, "in_ωB97M-V": {"set_by": "the products' parting", "ΔH_kJ_per_mol": 329, "log10_of_the_prefactor_of_exp(−ΔH/RT)_per_s": 18.1}}, "300 °C": {"log10_of_the_rate_per_s": {"ωB97M-V": -11.8, "PBE0-D3(BJ)": -11.0, "r²SCAN-D4": -11.1, "ωB97M(2)": -12.2, "CCSD(T)": -13.0}, "spread_across_methods_in_powers_of_ten": 2.0, "in_ωB97M-V": {"set_by": "the products' parting", "ΔH_kJ_per_mol": 328, "log10_of_the_prefactor_of_exp(−ΔH/RT)_per_s": 18.1}}, "400 °C": {"log10_of_the_rate_per_s": {"ωB97M-V": -7.3, "PBE0-D3(BJ)": -6.6, "r²SCAN-D4": -6.7, "ωB97M(2)": -7.6, "CCSD(T)": -8.3}, "spread_across_methods_in_powers_of_ten": 1.7, "in_ωB97M-V": {"set_by": "the products' parting", "ΔH_kJ_per_mol": 327, "log10_of_the_prefactor_of_exp(−ΔH/RT)_per_s": 18.1}}}, "species": [{"species": "ZnCl(StBu)", "name": "(tert-butanethiolato)chlorozinc", "formula": "C4H9ClSZn", "spin": "singlet", "starts_relaxed": {"by the learned potential": 32, "by DFT, until clearly higher": 1}, "in_PBE0-D3(BJ)": {"bonds_to_the_centre": [{"ligand": "Cl", "count": 1, "distances_Å": {"Zn–Cl": 2.084}, "bond_order": 0.45, "relaxed_force_constant_N_per_m": 251, "ligand's_intrinsic_charge_e": -0.7}, {"ligand": "StBu", "count": 1, "distances_Å": {"Zn–S": 2.132}, "bond_order": 0.64, "relaxed_force_constant_N_per_m": 226, "ligand's_intrinsic_charge_e": -0.55}], "angles_degrees": {"Cl–Zn–S": [180]}, "centre's_charge_e": {"intrinsic": 1.24, "Bader": 0.96}, "dipole_moment_D": 2.66, "highest_filled_level_eV": -7.01, "orbital_gap_eV": 5.96, "zero_point_energy_kJ_per_mol": 327.4, "entropy_at_298_K_J_per_mol_K": 416, "strongest_harmonic_infrared_bands_[cm⁻¹,km/mol]": [[505, 61], [1184, 57], [3031, 36], [3099, 67], [3138, 36]], "atoms_Å": "Zn 0.000 0.000 0.000; Cl -1.062 1.044 -1.458; C 0.955 1.307 2.954; C 1.962 0.339 2.353; C 2.770 -0.328 3.459; C 2.890 1.059 1.388; S 1.089 -1.059 1.496; H 0.256 0.790 3.611; H 1.475 2.075 3.534; H 0.377 1.818 2.178; H 3.320 0.433 4.018; H 3.490 -1.037 3.047; H 2.121 -0.862 4.154; H 2.332 1.565 0.596; H 3.465 1.821 1.922; H 3.587 0.363 0.921"}}, {"species": "ZnCl", "name": "zinc monochloride", "formula": "ClZn", "spin": "doublet", "⟨S²⟩_in_ωB97M-V": 0.753, "starts_relaxed": {"by the learned potential": 8, "by DFT, until clearly higher": 1}, "in_PBE0-D3(BJ)": {"bonds_to_the_centre": [{"ligand": "Cl", "count": 1, "distances_Å": {"Zn–Cl": 2.141}, "bond_order": 0.5, "relaxed_force_constant_N_per_m": 191, "ligand's_intrinsic_charge_e": -0.76}], "centre's_charge_e": {"intrinsic": 0.76, "Bader": 0.58}, "centre's_intrinsic_spin_population": 0.76, "dipole_moment_D": 2.68, "highest_filled_level_eV": -6.67, "orbital_gap_eV": 3.07, "zero_point_energy_kJ_per_mol": 2.2, "entropy_at_298_K_J_per_mol_K": 244, "strongest_harmonic_infrared_bands_[cm⁻¹,km/mol]": [[376, 42]], "atoms_Å": "Zn 0.000 0.000 0.000; Cl 0.016 0.738 2.009"}}, {"species": "StBu", "name": "tert-butanethiyl radical", "formula": "C4H9S", "smiles": "CC(C)(C)[S]", "spin": "doublet", "⟨S²⟩_in_ωB97M-V": 0.753}], "run_times": ["search over shapes, conformers and spins, with the learned potential OrbMol-v2, 3 runs (2 to 16 atoms): 15 to 53 s each on 4 vCPUs (AMD EPYC).", "PBE0-D3(BJ) relaxations and vibrations, in the DFT code (16 atoms): 172 s on 8 vCPUs (AMD EPYC).", "single points in four functionals, with PBE0's charges and bond orders, in the DFT code (16 atoms): 102 s on 8 vCPUs (AMD EPYC).", "PBE0-D3(BJ) relaxations and vibrations, in the DFT code, 2 runs (2 to 14 atoms): 14 to 130 s each on 4 vCPUs (AMD EPYC).", "single points in four functionals, with PBE0's charges and bond orders, in the DFT code, 2 runs (2 to 14 atoms): 10 to 138 s each on 4 vCPUs (AMD EPYC).", "CCSD(T) in a triple-zeta basis, and MP2 in a quadruple-zeta one, in the DFT code, 2 runs (14 to 16 atoms): 287 to 414 s each on 16 vCPUs (AMD EPYC).", "CCSD(T) in a triple-zeta basis, and MP2 in a quadruple-zeta one, in the DFT code (2 atoms): 9 s on 4 vCPUs (AMD EPYC).", "PBE0-D3(BJ) single points of the two unrelaxed fragments, in the DFT code (14 atoms): 17 s on 4 vCPUs (AMD EPYC)."]}